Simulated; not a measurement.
{"formula": "CaYCu10", "space_group": "Pmmm", "property": "orbital make-up of the electronic states", "method": {"name": "r²SCAN, with Löwdin's projections of the states", "program": "our DFT code", "known_error": "In our tests on 61 crystals, our DFT code and VASP agreed within 0.05 eV on a centre and 1 point on a share nine times in ten, but another choice of orbitals often changes a share by 10 to 60% of itself, and typically moves a centre by 0.1 eV, or by 0.3 for an early metal's d and 0.7 for a metal's p."}, "notes": ["Our DFT code projects the states on free atoms' orbitals, made orthogonal by Löwdin's method, and our own script averages over energy, so counts and shares are approximate.", "A shell's centre is the mean energy of the middle 80% of its filled states, over all its element's atoms, and its marks are the means around their 10% and 90% points. Its count includes its share of the bonds, so a formally empty shell has one too.", "Energies are from the Fermi level, and states are counted down to −12 eV, or −17 for Y 4d. A shell may have gaps between its marks, so its centre is a mean and needn't be a level. Weight in a distant band can pull a mark far out, and the centre too.", "Densities of states are of both spins, and are converged to about 5%, except beside narrow peaks and in dips. Those at the Fermi level are averaged over about 0.1 eV, so beside a steep edge they take in its tail.", "The empty d shell of Ca is projected on for the shares, and not for the counts.", "The d shells of Ca and Y are wide enough to take in part of the neighbours' states, so their weight in the filled states and at the Fermi level can be too high."], "caution": "Some of these results are doubtful; see the notes after them.", "structure": {"cell": {"a": 4.011, "b": 5.029, "c": 8.702}, "sites": [["Ca", "1a", 0, 0, 0], ["Y", "1g", 0, 0.5, 0.5], ["Cu", "1d", 0.5, 0, 0.5], ["Cu", "1f", 0.5, 0.5, 0], ["Cu", "2q", 0, 0, 0.3343], ["Cu", "2r", 0, 0.5, 0.1673], ["Cu", "4v", 0.5, 0.2533, 0.2538]], "relaxed_in": "r²SCAN", "starting_structure": "a calculated one from the Alexandria database"}, "values": {"filled_shells": {"Y 4d": {"electrons_per_atom": 2.3, "centre_eV": -2.83, "lower_mark_eV": -5.6, "upper_mark_eV": -0.2}, "Cu 3d": {"electrons_per_atom": 9.8, "centre_eV": -3.18, "lower_mark_eV": -4.4, "upper_mark_eV": -2.1}}, "states_at_the_fermi_level_per_eV_per_atom": 0.47, "mean_states_per_eV_per_atom_in_ranges_from_the_fermi_level": {"−1.5 to 0 eV": 0.34, "−0.3 to 0 eV": 0.45, "0 to 0.3 eV": 0.42, "0 to 1.5 eV": 0.45}, "shares_at_the_fermi_level_percent": {"Cu 3d": 23, "Y 4d": 18, "Ca 3d": 9, "the rest": 50}, "states_at_the_fermi_level_per_eV_per_atom_of_its_element": {"Ca 3d": 0.49, "Y 4d": 1.01, "Cu 3d": 0.13}}, "ground_state": {"method": "r²SCAN", "program": "our DFT code", "energy_above_hull_meV_per_atom": 2, "magnetic_order": "none"}, "notes_on_the_results": {"notes": ["Within 1.5 eV of the Fermi level the density of states, per eV and atom and averaged over about 0.1 eV, is highest (0.52) at +0.60 eV. Within 1.5 eV of the Fermi level it is lowest (0.28) at −0.85 eV.", "The rest of the states lies in shells that aren't named, such as most elements' outer s, or in no orbital, as between the atoms. At the Fermi level it is so large that the named shells are a poor description. Most metals' empty p shells aren't projected on, so their neighbours' counts and shares take in part of that weight."]}, "run_times": {"this_property": ["Our DFT code, r²SCAN single point with density of states, 2 runs (12 atoms, 252 k-points, 1,664-point k-mesh for the density of states): 40 to 43 s each on 16 vCPUs (AMD EPYC).", "Of these, the runs added for the analysis of the shells (methods run: r²SCAN) used 11 vCPU-minutes.", "Of these, the runs added for the analysis of the Fermi level (methods run: r²SCAN) used 11 vCPU-minutes.", "A calculation may also rest on runs that weren't added for it."]}}